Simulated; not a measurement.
{"formula": "C11H12O5", "space_group": "P-1", "property": "band gap", "method": {"name": "HSE06, without phonons or spin–orbit coupling, but for the values that name the coupling", "program": "dft", "known_error": "In our tests on crystals of molecules or rare-gas atoms, HSE06's gap was 2 to 4.6 eV narrower than our G₀W₀'s and 3.8 narrower than one measured band gap, though 0.3 above one edge of absorption."}, "notes": ["Coordinates of k are in the reciprocal axes of the conventional cell."], "structure": {"cell": {"a": 6.064, "b": 7.391, "c": 10.748, "alpha": 90.51, "beta": 98.35, "gamma": 92.58}, "sites": [["C", "2i", 0.0131, 0.1063, 0.3617], ["C", "2i", 0.0544, 0.7134, 0.5903], ["C", "2i", 0.0624, 0.1748, 0.7659], ["C", "2i", 0.1418, 0.9873, 0.7498], ["C", "2i", 0.1613, 0.8726, 0.8716], ["C", "2i", 0.204, 0.6541, 0.1575], ["C", "2i", 0.3076, 0.6842, 0.6015], ["C", "2i", 0.3124, 0.7233, 0.8406], ["C", "2i", 0.3784, 0.9829, 0.7146], ["C", "2i", 0.4081, 0.7798, 0.7212], ["C", "2i", 0.4441, 0.287, 0.1049], ["H", "2i", 0.0011, 0.8208, 0.8937], ["H", "2i", 0.0293, 0.3048, 0.506], ["H", "2i", 0.0196, 0.389, 0.3527], ["H", "2i", 0.0833, 0.5586, 0.1039], ["H", "2i", 0.2384, 0.9594, 0.9502], ["H", "2i", 0.2348, 0.5865, 0.8342], ["H", "2i", 0.2564, 0.6015, 0.2509], ["H", "2i", 0.3352, 0.5393, 0.6057], ["H", "2i", 0.3476, 0.6786, 0.109], ["H", "2i", 0.3757, 0.7424, 0.5213], ["H", "2i", 0.3934, 0.0392, 0.6228], ["H", "2i", 0.4965, 0.0554, 0.7862], ["O", "2i", 0.1066, 0.8264, 0.1676], ["O", "2i", 0.1375, 0.3096, 0.7207], ["O", "2i", 0.181, 0.0364, 0.4098], ["O", "2i", 0.3335, 0.306, 0.0043], ["O", "2i", 0.3654, 0.2675, 0.2172]], "relaxed_in": "r²SCAN+rVV10", "starting_structure": "a measured one from the Crystallography Open Database"}, "values": {"band_gap_eV": 5.35, "gap_type": "indirect, but nearly direct", "valence_top_at": "zone-boundary point k = (0, 0, 0.5)", "conduction_bottom_at": "Γ", "least_direct_gap_eV": 5.36, "least_direct_gap_at": "Γ", "band_gap_with_spin_orbit_eV": 5.35}, "ground_state": {"method": "r²SCAN+rVV10", "program": "dft", "energy_above_hull_meV_per_atom": 231, "band_gap_eV": 3.99, "magnetic_order": "none"}, "notes_on_the_results": {"notes": ["At their nearest, the two edges' k-points lie 0.30 Å⁻¹ apart.", "Spin–orbit coupling doesn't change the gap in r²SCAN on this structure, and so is taken not to change HSE06's."]}, "run_times": {"this_property": ["HSE06 single point with band energies (56 atoms, 12 k-points, bands at 6 k-points): 24 s on 16 vCPUs (Intel Xeon).", "r²SCAN single point, 2 runs (56 atoms): 11 s (24 k-points) and 22 s (90 k-points) on 16 vCPUs (Intel Xeon).", "r²SCAN single point with band energies, 2 runs (56 atoms, 24 k-points): 18 s (bands at 14 k-points) and 19 s (bands at 81 k-points) on 16 vCPUs (Intel Xeon).", "r²SCAN+SOC single point with band energies (56 atoms, 24 k-points, with a search for the band edges over many further k-points): 29 s on 16 vCPUs (Intel Xeon).", "Together these used 33 vCPU-minutes.", "Of these, the runs added for a study of the band edges with spin–orbit coupling (methods run: r²SCAN, r²SCAN+SOC) used 26 vCPU-minutes.", "A calculation may also rest on runs that weren't added for it."]}}